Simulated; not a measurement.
{"formula": "Mn4Cu2Ga2N", "space_group": "P4/mmm", "property": "relaxed structure and formation energy", "method": {"name": "r²SCAN", "program": "dft", "known_error": "On magnetic metals in our tests, it missed measured formation enthalpies by 0.08 eV per atom and volumes by 2% on average. Its competing phases and elements may have used any of our builds. Put on one zero, their energies agreed within 0.13 meV per atom in nine of ten, but about one magnetic run in fifty ended in another state."}, "notes": ["A learned potential took the relaxation's first steps, and DFT finished it. No distortion of lower symmetry was looked for, except any that an order of spins or orbitals brings, so the crystal may be unstable against one.", "The hull is built from a list of measured and predicted phases of these elements, in the same method. Most of those were relaxed by a learned potential and then loosely by DFT, which in a few left the potential's cell as it was.", "In our tests the cohesive energies of 22 transition metals missed by 0.4 eV per atom on average, and a compound carries its elements' errors in proportion.", "The states at the Fermi level are averaged over about 0.1 eV.", "A label such as Mn1 counts that element's sites, in the structure's order.", "Our list of phases has no other structure of this formula, so none was compared.", "r²SCAN can give a metal moments that are too large, or that the real one lacks, and can choose the wrong order.", "r²SCAN's large moments on Mn made several metals' volumes over 5% too large in our tests."], "structure": {"cell": {"a": 3.904, "c": 7.549}, "sites": [["Mn", "2e", 0, 0.5, 0.5], ["Mn", "2g", 0, 0, 0.229], ["Cu", "2f", 0, 0.5, 0], ["Ga", "2h", 0.5, 0.5, 0.2275], ["N", "1b", 0, 0, 0.5]], "relaxed_in": "r²SCAN", "before_relaxation": {"source": "a calculated one, made by putting other elements into a structure from the Materials Project or the Crystallography Open Database and relaxing it with the learned potential PET-OMat", "space_group": "P4/mmm", "cell": {"a": 3.755, "c": 7.522}, "sites": [["Mn", "2e", 0, 0.5, 0.5], ["Mn", "2g", 0, 0, 0.2431], ["Cu", "2f", 0, 0.5, 0], ["Ga", "2h", 0.5, 0.5, 0.2467], ["N", "1b", 0, 0, 0.5]]}}, "values": {"formation_energy_eV_per_atom": -0.267, "energy_above_hull_meV_per_atom": 38, "cohesive_energy_eV_per_atom": 3.73, "band_gap_eV": 0.0, "states_at_fermi_level_per_eV_per_atom": 0.37, "unenhanced_sommerfeld_coefficient_mJ_per_K2_per_mol_of_atoms": 0.86, "density_g_per_cm3": 7.22, "volume_Å3_per_atom": 12.78, "magnetic_order": "antiferromagnetic", "kind_of_order_is_decided_in_this_method": true, "net_moment_μB_per_formula_unit": 0.0, "dimensions_of_bonding": 3, "is_polar": false, "nearest_neighbours_Å": {"Mn–N": 1.95, "Cu–Ga": 2.6}, "neighbours": {"Mn1": "2 N at 1.95 Å (180° apart), 8 Mn (4 at 2.76 and 4 at 2.83 Å) and 4 Ga at 2.84 Å", "Mn2": "1 N at 2.05 Å, 4 Cu at 2.61 Å, 4 Ga at 2.76 Å and 4 Mn at 2.83 Å", "Cu": "4 Ga at 2.60 Å, 4 Mn at 2.61 Å and 4 Cu at 2.76 Å [cuboctahedron]", "Ga": "4 Cu at 2.60 Å and 8 Mn (4 at 2.76 and 4 at 2.84 Å) [cuboctahedron]", "N": "6 Mn (4 at 1.95 and 2 at 2.05 Å) [NMn₆ octahedron]"}, "shortest_distances_of_other_pairs_Å": {"Ga–Ga": 3.43}, "lowest_mixture_of_other_formulas": [{"formula": "Mn2Cu3Ga", "space_group": "R-3m", "share_of_atoms": 0.444, "formation_energy_eV_per_atom": -0.174, "structure_is_from": "the Materials Project"}, {"formula": "MnGa", "space_group": "P4/mmm", "share_of_atoms": 0.281, "formation_energy_eV_per_atom": -0.236, "structure_is_from": "the Materials Project"}, {"formula": "Mn3N2", "space_group": "I4/mmm", "share_of_atoms": 0.259, "formation_energy_eV_per_atom": -0.585, "structure_is_from": "the Materials Project"}, {"formula": "GaN", "space_group": "P6_3mc", "share_of_atoms": 0.015, "formation_energy_eV_per_atom": -0.653, "structure_is_from": "the Materials Project"}], "energy_above_that_mixture_meV_per_atom": 38}, "notes_on_the_results": {"notes": ["The formation energy is relative to antiferromagnetic δ-Mn (lower in r²SCAN than its usual form), fcc Cu, α-Ga and N₂ molecules.", "In its magnetic order, a distortion strains the crystal by up to 0.8% and shifts atoms by up to 0.05 Å, which is averaged out in the structure that is given. Before that averaging, Mn1 has 2 N at 1.92 and 1.99 Å."]}, "run_times": {"relaxation_and_ground_state": ["r²SCAN single point, 9 runs (9 atoms, spin-polarised): from 10 s (100 k-points) to 29 s (810 k-points) on 4 vCPUs (AMD EPYC), summing to 2.7 min.", "r²SCAN single point, 11 runs (18 atoms, spin-polarised): from 11 s (196 k-points, light settings) to 49 s (392 k-points) on 16 vCPUs (AMD EPYC), summing to 3.9 min.", "r²SCAN relaxation, 5 runs (spin-polarised): from 13 s (9 atoms, 384 k-points, 7 steps) to 61 s (18 atoms, 200 k-points, 7 steps) on 16 vCPUs (AMD EPYC), summing to 2.8 min.", "r²SCAN single point with band energies (18 atoms, 392 k-points, bands at 172 k-points, spin-polarised): 83 s on 16 vCPUs (AMD EPYC).", "Together these used 2.3 vCPU-hours."]}}